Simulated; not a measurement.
{"material": "amorphous Zn₇₉Ge₂₁ oxide", "nominal_atomic_percent": {"Ge": 9.5, "O": 54.75, "Zn": 35.75}, "how_its_cells_were_made": "The learned potential PET-MAD-S 1.6 cooled 6 melts of about 100 atoms (starting temperature 2800 to 3800 K) at 62 to 84 K/ps, with its pressure corrected to DFT's, to 45% of their starting temperature, and then to 300 K in a few ps. VASP, in r²SCAN+rVV10 without spin, then relaxed each glass's atoms and volume at 0 K. Springs kept the hot anions from pairing. So fast a quench leaves more disorder than a real glass has, and the composition may really crystallise or unmix.", "cell": "Number 3 of 6. One cell's values scatter about the glass's.", "atoms_in_the_cell": {"Ge": 9, "O": 53, "Zn": 35}, "structure": {"method": "A learned potential's quench, last relaxed in r²SCAN+rVV10 by our DFT code.", "cubic_cell_side_angstrom": 10.736, "positions_angstrom": {"Ge": [[5.36, 3.7, 9.9], [6.71, 1.23, 8.39], [9.2, 6.82, 8.36], [2.69, 6.57, 1.27], [9.17, 1.94, 6.84], [5.16, 4.88, 7.03], [0.06, 4.41, 7.59], [5.61, 10.68, 5.43], [10.51, 2.49, 0.82]], "O": [[5.63, 1.06, 1.44], [3.5, 2.79, 2.62], [10.51, 8.51, 1.4], [2.57, 1.65, 8.16], [6.79, 0.23, 4.16], [9.84, 6.84, 10.01], [2.82, 7.55, 5.81], [0.16, 7.74, 4.34], [7.97, 8.72, 5.6], [8.09, 2.26, 8.2], [5.36, 2.29, 8.71], [9.32, 9.5, 8.99], [1.38, 9.56, 9.17], [1.15, 4.74, 8.93], [4.22, 5.72, 1.27], [7.59, 7.44, 8.14], [9.24, 0.23, 6.64], [5.31, 6.49, 6.5], [0.25, 2.92, 2.48], [1.2, 10.13, 6.26], [3.55, 4.11, 7.05], [2.19, 7.31, 10.51], [3.79, 3.34, 10.52], [6.55, 4.0, 3.23], [1.61, 2.37, 5.04], [7.98, 5.92, 5.04], [10.29, 7.58, 7.18], [5.48, 5.1, 8.82], [3.0, 5.09, 3.94], [10.68, 2.63, 7.48], [10.16, 0.11, 3.84], [5.63, 6.75, 3.51], [6.96, 6.7, 0.24], [1.26, 2.17, 10.67], [6.68, 3.65, 0.27], [8.04, 9.59, 1.42], [9.21, 5.09, 7.93], [3.36, 10.69, 0.18], [4.75, 8.43, 8.79], [6.45, 0.13, 7.03], [9.56, 1.03, 0.86], [1.23, 5.56, 1.58], [5.14, 9.05, 1.46], [4.34, 1.14, 5.48], [0.7, 5.06, 6.11], [2.73, 7.75, 2.56], [6.82, 0.08, 9.67], [8.91, 6.15, 2.04], [8.97, 2.68, 5.26], [2.35, 10.53, 3.3], [6.11, 3.61, 6.34], [5.1, 9.03, 5.44], [9.7, 3.9, 0.16]], "Zn": [[5.28, 10.33, 10.69], [7.96, 9.34, 7.51], [8.6, 10.37, 4.82], [0.03, 9.62, 7.65], [1.07, 9.6, 4.41], [8.53, 7.78, 0.92], [8.6, 10.51, 10.44], [1.09, 6.99, 5.99], [8.1, 5.01, 0.54], [3.02, 1.43, 3.96], [6.48, 7.46, 5.22], [7.53, 4.02, 5.14], [9.28, 7.3, 5.3], [1.9, 0.58, 9.71], [4.12, 2.21, 7.07], [6.48, 10.24, 2.36], [10.71, 6.94, 2.6], [10.59, 2.0, 4.13], [2.32, 3.27, 9.25], [7.42, 5.83, 3.18], [1.9, 3.95, 2.67], [5.58, 7.18, 1.58], [6.06, 7.08, 9.29], [3.71, 1.73, 1.04], [3.32, 9.57, 2.02], [6.4, 2.61, 2.01], [2.34, 4.18, 5.49], [0.27, 5.34, 10.58], [0.36, 8.45, 10.34], [4.64, 4.56, 3.01], [4.17, 8.12, 6.97], [1.53, 1.19, 6.61], [9.86, 10.19, 2.09], [3.08, 8.74, 9.56], [3.66, 7.02, 4.19]]}}, "density": {"method": "The volume that VASP's r²SCAN+rVV10 gave after the learned potential's quench.", "known_error": "It was 4% from the measured density (root mean square) in 45 oxide glasses and dense films.", "g_per_cm3": 5.09}, "thermal_conductivity": {"method": "Calculated by the harmonic theory of Allen and Feldman, in r²SCAN+rVV10 without spin, by our plane-wave PAW DFT code. That relaxed the cell's atoms again at its volume, to 0.003 eV/Å, and found its force constants by perturbation theory, at 500 eV and Γ. They were interpolated to 4×4×4 wavevectors, with the long-ranged forces of the Born charges. A mode's diffusivity sums its couplings to the others by the heat flux, and we gave that sum's delta function a Gaussian's standard deviation of 0.96 meV, which is four spacings of the lower half of the modes. The modes have Bose–Einstein statistics, and the structure is frozen at every temperature. Anharmonicity, the long free paths of sound waves, any electrons' heat and a film's interfaces are left out.", "known_error": "It usually reads low, and it failed its check on films. For about 55 bulk oxide glasses at room temperature, it gave a median 0.8 of the measured value, and 0.65 to 1.1 for eight in ten. About a quarter of those were measured as diffusivities, which we multiplied by our own heat capacities. For 19 oxide and nitride films the median was 0.8 too, but that range was 0.5 to 1.6, and it predicted the changes between one laboratory's films no better than assuming none. In–Zn and In–Ga–Zn oxides read 0.45 to 0.75, and no oxide of Hf or Zr could be checked. Other temperatures are nearly unchecked, and the cold values can be much lower still, as Si₃N₄'s was at 100 K.", "at_300_k_w_per_m_k": 0.67, "along_x_y_and_z_at_300_k_w_per_m_k": [0.676, 0.695, 0.64], "by_temperature_w_per_m_k": {"100 K": 0.428, "150 K": 0.533, "200 K": 0.598, "250 K": 0.641, "300 K": 0.67, "400 K": 0.705, "500 K": 0.724, "600 K": 0.735}}, "dielectric_response": {"method": "Perturbation theory in r²SCAN+rVV10 by our DFT code, on a shifted 2×2×2 mesh, with the ions' part from the harmonic modes at Γ. One soft mode can dominate that part in a cell.", "known_error": "These weren't themselves checked against measurements. In 356 oxide cells both constants were a median 2% above those of a method in VASP, whose static constant erred by about 25% against measured oxides. That one was 1.6 to 1.8 times too high for five of nine films with much La or Zr, and only 0.4 to 0.6 of the four highest measured constants, those of Nb₂O₅, SrTa₂O₆, LaLuO₃ and a bismuth borate.", "electronic_dielectric_constant": 3.78, "static_dielectric_constant": 11.5, "mean_born_charges_e": {"Ge": 3.27, "O": -1.93, "Zn": 2.08}}, "run_times": ["r²SCAN+rVV10 relaxation, perturbation theory with a field and Allen–Feldman sums in our DFT code (97 atoms): 661 s on 16 vCPUs (AMD EPYC)."]}